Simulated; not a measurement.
{"formula": "YB3O6", "space_group": "Ibam", "property": "surface energy and band edges", "of": {"face": "(0 1 0)", "termination": "B, with O at 0.23 Å beneath it as cut"}, "method": {"name": "r²SCAN on a slab, with HSE06 for the band edges that are marked so", "program": "dft", "known_error": "In our tests on ten faces, ionisation energies were on average 0.4 eV off in HSE06 and 0.8 in r²SCAN, and up to 1.1 and 1.7 too low (MgO), and seven faces' affinities 0.3 and 0.4 eV off on average, and up to 0.9 and 1.2; the surface energy is untested."}, "notes": ["The cut breaks 8.5 B–O (1.33 Å) bonds per nm², for the two new faces together.", "The slab is bare and stoichiometric. A learned potential (PET-OMat) chose its cut and starting positions, from which r²SCAN relaxed it, with its middle held. A reconstruction may have been missed.", "The remaining notes are on the crystal's structure and ground state.", "The gap in r²SCAN is typically 20 to 30% too narrow, by our tests."], "structure": {"cell": {"a": 6.063, "b": 8.327, "c": 7.759}, "sites": [["Y", "4a", 0, 0, 0.25], ["B", "4b", 0.5, 0, 0.25], ["B", "8j", 0.1199, 0.3142, 0], ["O", "8j", 0.0664, 0.1588, 0], ["O", "16k", 0.1529, 0.3997, 0.1519]], "relaxed_in": "r²SCAN", "starting_structure": "a calculated one from the Alexandria database", "slab": {"atoms": 100, "thickness_A": 20.8, "surface_cell": {"a": 6.06, "b": 7.76, "gamma": 90.0}}}, "values": {"surface_energy_J_per_m2": 0.63, "ionisation_energy_eV": 7.67, "electron_affinity_eV": 2.03, "ionisation_energy_hse06_eV": 8.57, "electron_affinity_hse06_eV": 1.64, "gap_at_face_eV": 5.64, "tensile_surface_stress_averaged_over_directions_N_per_m": -0.3, "outer_atoms_move_out_from_slab_middle_A": {"B": -0.41}}, "ground_state": {"method": "r²SCAN", "program": "dft", "energy_above_hull_meV_per_atom": 0, "magnetic_order": "none"}, "notes_on_the_results": {"notes": ["Relaxing forms new B–O bonds of 1.36 Å in place of severed ones."]}, "run_times": {"this_property": ["The learned potential PET-OMat, first guess at the structure, which DFT may not use (20 atoms): 11 s on 4 vCPUs (AMD EPYC).", "The learned potential PET-OMat, screening and relaxations of candidate slabs, 3 runs (at most 128 atoms): from 4.7 min (1 face) to 22 min (12 faces) on 16 vCPUs (AMD EPYC), summing to 32 min.", "r²SCAN relaxation in a fixed cell, 6 runs (cell with vacuum): from 15 s (40 atoms, 9 k-points, 7 steps) to 42 s (120 atoms, 6 k-points, 6 steps) on 16 vCPUs (AMD EPYC), summing to 2.5 min.", "r²SCAN single point, 7 runs (cell with vacuum): from 11 s (60 atoms, 12 k-points) to 25 s (60 atoms, 16 k-points) on 16 vCPUs (AMD EPYC), summing to 2.0 min.", "r²SCAN single point, 5 runs: from 13 s (20 atoms, 72 k-points) to 23 s (60 atoms, 4 k-points, cell with vacuum) on 4 vCPUs (AMD EPYC), summing to 89 s.", "r²SCAN single point with band energies, 3 runs (cell with vacuum): from 35 s (60 atoms, 16 k-points, bands at 20 k-points) to 44 s (120 atoms, 9 k-points, bands at 16 k-points) on 16 vCPUs (AMD EPYC), summing to 1.9 min.", "r²SCAN single point with band energies, 2 runs (20 atoms, bands at 1 k-point): 6 s (3×3×3 k-mesh) and 6 s (45 k-points) on 4 vCPUs (AMD EPYC).", "HSE06 single point with band energies (20 atoms, 3×3×3 k-mesh, bands at 1 k-point): 13 s on 16 vCPUs (AMD EPYC).", "HSE06 single point, 3 runs (4 k-points, cell with vacuum): from 27 s (40 atoms) to 65 s (80 atoms) on 16 vCPUs (AMD EPYC), summing to 2.1 min.", "Together these used 11 vCPU-hours.", "These runs were for 3 cuts of its faces together."]}}